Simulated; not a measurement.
{"formula": "RbFeS2", "space_group": "Immm", "property": "magnetic ground state among collinear orders", "method": {"name": "r²SCAN+rVV10", "program": "dft", "known_error": "On insulators without a U in our tests, it told rightly whether a magnet has a net moment or is an antiferromagnet in 124 of 135, missed measured ordered moments by 0.4 μB on average, and gave an order to 9 of 22 that really have none. Its competing phases and elements may have used one too. Put on one zero, their energies agreed within 0.13 meV per atom in nine of ten, but about one magnetic run in fifty ended in another state."}, "notes": ["The moments are spins alone, and a site's is that within a sphere whose radius is about 0.4 of its atom's shortest bond.", "A real form can lie above another if it is made at high pressure or temperature. DFT can also misrank two forms, as r²SCAN puts rutile above anatase, and hcp Co above bcc.", "Without a U, the gap in r²SCAN+rVV10 of a compound with moments on an open d shell can be several times too narrow."], "caution": "Some of these results are doubtful; see the notes after them.", "structure": {"cell": {"a": 5.386, "b": 6.854, "c": 11.232}, "sites": [["Rb", "4i", 0, 0, 0.3282], ["Fe", "4e", 0.2492, 0, 0], ["S", "4g", 0, 0.257, 0], ["S", "4j", 0.5, 0, 0.1583]], "relaxed_in": "r²SCAN+rVV10", "starting_structure": "a calculated one from the Materials Project"}, "values": {"magnetic_order": "antiferromagnetic", "kind_of_order_is_decided_in_this_method": true, "net_moment_μB_per_formula_unit": 0.0, "site_moments_μB": {"Fe": [3.21, -3.21]}, "list_of_orders": [{"order": "the ground state's order (spins opposed in all of the Fe–Fe pairs at 2.68 Å, all at 2.70 Å and all at 6.58 Å)", "energy_meV_per_magnetic_atom": -570}, {"order": "spins opposed in all of the Fe–Fe pairs at 2.68 Å, all at 2.70 Å and half at 6.58 Å", "energy_meV_per_magnetic_atom": -569}, {"order": "spins opposed in all of the Fe–Fe pairs at 2.68 Å, all at 2.70 Å and none at 6.58 Å", "energy_meV_per_magnetic_atom": -563}, {"order": "spins opposed in all of the Fe–Fe pairs at 2.68 Å, none at 2.70 Å and half at 6.58 Å", "energy_meV_per_magnetic_atom": -213}, {"order": "parallel spins", "energy_meV_per_magnetic_atom": 0}]}, "ground_state": {"method": "r²SCAN+rVV10", "program": "dft", "energy_above_hull_meV_per_atom": 8}, "notes_on_the_results": {"notes": ["By their coarse meshes of k-points, the list's energies can be several meV off.", "The crystal lies 8 meV per atom above another structure of this formula, one from the Materials Project in space group C2/c.", "Spins are opposed in all of the Fe–Fe pairs at 2.68 Å and in all at 2.70 Å. The spins form alternating (101) layers, 2.4 Å apart.", "This is the lowest state found from 21 collinear starts. The list's distances and energies, per Fe, are from rougher runs with fewer k-points, on one structure close to the final one. With the two compared states relaxed and with the full k-points, this state lies 555 meV per Fe below parallel spins. The list leaves out further states, from −179 up. In the list, the state at 0 is a metal.", "Parallel spins stay a metal, where this order has a gap. They may have missed a filling of the orbitals that would give them one too, so the difference between the two may not be a coupling of the spins."]}}